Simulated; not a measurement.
{"series": "Responses to fields and strains: Fluorite oxides with 4 La on cation sites and 2 anion vacancies, in a cell of 32 formula units, as a (001) film at 0% strain", "what_changes": "the host", "about": "These values are gathered from the members' own records, and the series may have further members that aren't given here. A pair of members is compared in the methods that have both. The methods disagree on it if two put it in opposite orders, each by more than any stated margin, and it's otherwise too close to tell if one is within that margin. Signs are counted likewise. A percentage is null where the mean size is within the margin. Agreement between methods doesn't show that they're right.", "quantities": [{"quantity": "the polar phase's static permittivity normal to the film", "methods_and_checks": ["DFT, for one domain at 0 K, from structures that the learned potential PET-MAD proposed. Each functional has its own relaxations. Against measurements, the static permittivity of stress-free cells in r²SCAN+rVV10 had errors of −31 to +145% (8 values) in HfO2 and its alloys and −11 to +27% (6 values) in ZrO2 and its alloys."], "members": [{"member": "Hf0.5Zr0.5O2", "note": "In LDA the polar cell lies 26% of the way from the pure phase to the antipolar phase, so its piezoelectric constants can be far from an undistorted one's.", "r²SCAN+rVV10": 30.9, "r²SCAN": 31.5, "PBEsol": 32.8, "LDA": 35.5}, {"member": "HfO2", "r²SCAN+rVV10": 26.5, "r²SCAN": 27.3, "PBEsol": 28.1, "LDA": 27.4}, {"member": "ZrO2", "note": "In every method the polar cell lies 39 to 41% of the way from the pure phase to the tetragonal phase, so its piezoelectric constants can be far from an undistorted one's.", "r²SCAN+rVV10": 34.7, "r²SCAN": 36.0, "PBEsol": 38.3}], "agreement": {"margin": 0.3, "all methods": {"on_each_member's_sign": {"agree": 3, "disagree": 0}, "on_each_pair's_order": {"agree": 3, "disagree": 0}}, "r²SCAN against r²SCAN+rVV10": {"on_each_member's_sign": {"agree": 3, "disagree": 0}, "on_each_pair's_order": {"agree": 3, "disagree": 0}, "mean_difference": 0.9, "mean_absolute_difference_as_percent_of_the_mean_size": 2.9, "mean_absolute_difference_in_changes_between_members_as_percent_of_their_mean_size": 8.5}, "PBEsol against r²SCAN+rVV10": {"on_each_member's_sign": {"agree": 3, "disagree": 0}, "on_each_pair's_order": {"agree": 3, "disagree": 0}, "mean_difference": 2.37, "mean_absolute_difference_as_percent_of_the_mean_size": 7.7, "mean_absolute_difference_in_changes_between_members_as_percent_of_their_mean_size": 24.4}, "LDA against r²SCAN+rVV10": {"on_each_member's_sign": {"agree": 2, "disagree": 0}, "on_each_pair's_order": {"agree": 1, "disagree": 0}, "mean_difference": 2.75, "mean_absolute_difference_as_percent_of_the_mean_size": 9.6, "mean_absolute_difference_in_changes_between_members_as_percent_of_their_mean_size": 84.1}}}, {"quantity": "the polar phase's e33, in C/m²", "methods_and_checks": ["DFT, for one domain at 0 K, from structures that the learned potential PET-MAD proposed. Each functional has its own relaxations. Signs are for an axis along the polarisation, as counted from the fluorite structure. This quantity wasn't checked against measurements in HfO2 or ZrO2."], "members": [{"member": "Hf0.5Zr0.5O2", "note": "In LDA the polar cell lies 26% of the way from the pure phase to the antipolar phase, so its piezoelectric constants can be far from an undistorted one's.", "r²SCAN": -0.49, "PBEsol": -0.57, "LDA": -0.62}, {"member": "HfO2", "LDA": -0.68}, {"member": "ZrO2", "note": "In every method the polar cell lies 39 to 41% of the way from the pure phase to the tetragonal phase, so its piezoelectric constants can be far from an undistorted one's.", "PBEsol": -0.15}]}, {"quantity": "the polar phase's d33 with its plane clamped, in pm/V", "methods_and_checks": ["DFT, for one domain at 0 K, from structures that the learned potential PET-MAD proposed. Each functional has its own relaxations. Signs are for an axis along the polarisation, as counted from the fluorite structure. This quantity wasn't checked against measurements in HfO2 or ZrO2."], "members": [{"member": "Hf0.5Zr0.5O2", "note": "In LDA the polar cell lies 26% of the way from the pure phase to the antipolar phase, so its piezoelectric constants can be far from an undistorted one's.", "r²SCAN": -1.46, "PBEsol": -1.73, "LDA": -1.86}, {"member": "HfO2", "r²SCAN": -1.84, "PBEsol": -1.85, "LDA": -1.88}, {"member": "ZrO2", "note": "In every method the polar cell lies 39 to 41% of the way from the pure phase to the tetragonal phase, so its piezoelectric constants can be far from an undistorted one's.", "PBEsol": -0.5}]}, {"quantity": "the tetragonal phase's static permittivity normal to the film, with its fourfold axis in the film's plane", "methods_and_checks": ["DFT, for one domain at 0 K, from structures that the learned potential PET-MAD proposed. Each functional has its own relaxations. Against measurements, the static permittivity of stress-free cells in r²SCAN+rVV10 had errors of −31 to +145% (8 values) in HfO2 and its alloys and −11 to +27% (6 values) in ZrO2 and its alloys."], "members": [{"member": "Hf0.5Zr0.5O2", "note": "In every method the tetragonal cell has distorted with the cell's own period, and only 24 to 38% of the Hf and Zr that could have eight bonds keep them. That can halve its permittivity.", "r²SCAN+rVV10": 30.1, "r²SCAN": 31.2, "PBEsol": 32.3, "LDA": 32.0}, {"member": "ZrO2", "note": "In every method the tetragonal cell has distorted with the cell's own period, and only 24 to 76% of the Hf and Zr that could have eight bonds keep them. That can halve its permittivity.", "r²SCAN+rVV10": 81.9, "r²SCAN": 39.7, "PBEsol": 50.0, "LDA": 37.4}], "agreement": {"margin": 0.4, "all methods": {"on_each_member's_sign": {"agree": 2, "disagree": 0}, "on_each_pair's_order": {"agree": 1, "disagree": 0}}, "r²SCAN against r²SCAN+rVV10": {"on_each_member's_sign": {"agree": 2, "disagree": 0}, "on_each_pair's_order": {"agree": 1, "disagree": 0}, "mean_difference": -20.6, "mean_absolute_difference_as_percent_of_the_mean_size": 38.7, "mean_absolute_difference_in_changes_between_members_as_percent_of_their_mean_size": 83.6}, "PBEsol against r²SCAN+rVV10": {"on_each_member's_sign": {"agree": 2, "disagree": 0}, "on_each_pair's_order": {"agree": 1, "disagree": 0}, "mean_difference": -14.9, "mean_absolute_difference_as_percent_of_the_mean_size": 30.4, "mean_absolute_difference_in_changes_between_members_as_percent_of_their_mean_size": 65.8}, "LDA against r²SCAN+rVV10": {"on_each_member's_sign": {"agree": 2, "disagree": 0}, "on_each_pair's_order": {"agree": 1, "disagree": 0}, "mean_difference": -21.3, "mean_absolute_difference_as_percent_of_the_mean_size": 41.4, "mean_absolute_difference_in_changes_between_members_as_percent_of_their_mean_size": 89.6}}}, {"quantity": "the monoclinic phase's static permittivity normal to the film, with its long axis (when stress-free) along the film's normal and its twofold axis in the film's plane", "methods_and_checks": ["DFT, for one domain at 0 K, from structures that the learned potential PET-MAD proposed. Each functional has its own relaxations. Against measurements, the static permittivity of stress-free cells in r²SCAN+rVV10 had errors of −31 to +145% (8 values) in HfO2 and its alloys and −11 to +27% (6 values) in ZrO2 and its alloys."], "members": [{"member": "Hf0.5Zr0.5O2", "r²SCAN+rVV10": 17.1, "r²SCAN": 17.6, "PBEsol": 17.7, "LDA": 16.8}, {"member": "HfO2", "r²SCAN+rVV10": 16.2, "r²SCAN": 16.7, "PBEsol": 16.9, "LDA": 16.0}, {"member": "ZrO2", "r²SCAN+rVV10": 18.1, "r²SCAN": 18.6, "PBEsol": 18.7, "LDA": 17.7}], "agreement": {"margin": 0.2, "all methods": {"on_each_member's_sign": {"agree": 3, "disagree": 0}, "on_each_pair's_order": {"agree": 3, "disagree": 0}}, "r²SCAN against r²SCAN+rVV10": {"on_each_member's_sign": {"agree": 3, "disagree": 0}, "on_each_pair's_order": {"agree": 3, "disagree": 0}, "mean_difference": 0.5, "mean_absolute_difference_as_percent_of_the_mean_size": 2.9, "mean_absolute_difference_in_changes_between_members_as_percent_of_their_mean_size": 0.0}, "PBEsol against r²SCAN+rVV10": {"on_each_member's_sign": {"agree": 3, "disagree": 0}, "on_each_pair's_order": {"agree": 3, "disagree": 0}, "mean_difference": 0.633, "mean_absolute_difference_as_percent_of_the_mean_size": 3.7, "mean_absolute_difference_in_changes_between_members_as_percent_of_their_mean_size": 5.3}, "LDA against r²SCAN+rVV10": {"on_each_member's_sign": {"agree": 3, "disagree": 0}, "on_each_pair's_order": {"agree": 3, "disagree": 0}, "mean_difference": -0.3, "mean_absolute_difference_as_percent_of_the_mean_size": 1.8, "mean_absolute_difference_in_changes_between_members_as_percent_of_their_mean_size": 10.5}}}]}